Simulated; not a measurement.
{"formula": "Ca7H12Cl2", "space_group": "P-6", "property": "band gap", "method": {"name": "HSE06, without phonons or spin–orbit coupling, but for the values that name the coupling", "program": "dft", "known_error": "In our tests on ten ionic halides to which it gave 4 to 6 eV, HSE06 was 1.1 to 2.6 eV narrower than the measured band gap."}, "notes": ["HSE06's band edges were sought on its k-mesh, at points where the ground state's bands lie at or near their edges, and where its own levels pointed to a narrower gap. So a place that symmetry doesn't fix is usually taken from those bands, and is only rough.", "Coordinates of k are in the reciprocal axes of the conventional cell."], "structure": {"cell": {"a": 9.296, "c": 3.664}, "sites": [["Ca", "1a", 0, 0, 0], ["Ca", "3j", 0.4112, 0.1054, 0], ["Ca", "3k", 0.1149, 0.7181, 0.5], ["H", "3j", 0.1174, 0.2752, 0], ["H", "3j", 0.4232, 0.3647, 0], ["H", "3k", 0.0476, 0.4386, 0.5], ["H", "3k", 0.2152, 0.1144, 0.5], ["Cl", "1c", "1/3", "2/3", 0], ["Cl", "1f", "2/3", "1/3", 0.5]], "relaxed_in": "r²SCAN", "starting_structure": "a calculated one from the Materials Project"}, "values": {"band_gap_eV": 4.83, "gap_type": "indirect", "valence_top_at": "M", "conduction_bottom_at": "H", "least_direct_gap_eV": 5.01, "least_direct_gap_at": "near k = (0.27, 0, 0)", "band_gap_with_spin_orbit_eV": 4.82}, "ground_state": {"method": "r²SCAN", "program": "dft", "energy_above_hull_meV_per_atom": 0, "band_gap_eV": 4.25, "magnetic_order": "none"}, "notes_on_the_results": {"notes": ["The gap with spin–orbit coupling is HSE06's, less the 0.01 eV that the coupling takes from the gap in r²SCAN on this structure."]}, "run_times": {"this_property": ["HSE06 single point with band energies (21 atoms, 20 k-points, bands at 6 k-points): 19 s on 16 vCPUs (AMD EPYC).", "r²SCAN+SOC single point with band energies (21 atoms, 63 k-points, with a search for the band edges over many further k-points): 26 s on 16 vCPUs (AMD EPYC).", "Together these used 12 vCPU-minutes.", "Of these, the runs added for a study of the band edges with spin–orbit coupling (methods run: r²SCAN+SOC) used 6.9 vCPU-minutes.", "A calculation may also rest on runs that weren't added for it."]}}